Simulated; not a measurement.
{"formula": "Dy2Ru2O7", "space_group": "Fd-3m", "property": "refractive index and optical absorption", "method": {"name": "r²SCAN by independent particles, moved to HSE06's gap, without excitons, local fields, phonons or spin–orbit coupling", "program": "our DFT code", "known_error": "We have no test on magnets or with 4f electrons held in the core, and in our tests on 54 other crystals with direct gaps over 1.2 eV, it missed the refractive index measured below the gap by 3% on average."}, "notes": ["The onsets share the error of HSE06's gap. In our one test on a magnet of a 4d or 5d metal HSE06's gap was about 2 eV wider than the measured one, and in 44 magnetic insulators of 3d metals it missed by 0.7 eV on average.", "The remaining notes are on the crystal's structure and ground state.", "Dy is calculated as trivalent, with its 4f electrons held in the core, so their moment and levels are left out. Its PAW file is pslibrary's, regenerated with an added f projector that was set by agreement with VASP.", "r²SCAN can choose the wrong magnetic order, or give one to a crystal that really has none."], "caution": "Some of these results are doubtful; see the notes after them.", "structure": {"origin_choice": 2, "cell": {"a": 10.139}, "sites": [["Dy", "16c", 0, 0, 0], ["Ru", "16d", 0.5, 0.5, 0.5], ["O", "8a", 0.125, 0.125, 0.125], ["O", "48f", 0.4134, 0.125, 0.125]], "relaxed_in": "r²SCAN", "starting_structure": "a calculated one from the Materials Project"}, "values": {"refractive_index_at_long_wavelengths": 2.57, "electronic_permittivity": 6.63, "refractive_index_at_589_nm": 2.9, "abbe_number": null, "onset_of_direct_absorption_at_1_per_μm_eV": 1.86, "onset_above_band_gap_eV": 0.29, "onset_of_direct_absorption_at_10_per_μm_eV": 2.04, "direct_absorption_at_589_nm_per_μm": 10, "efficiency_of_an_ideal_solar_cell_0.5_μm_thick_by_direct_absorption_percent": 21.3}, "ground_state": {"method": "r²SCAN", "program": "our DFT code", "energy_above_hull_meV_per_atom": 0, "magnetic_order_without_4f_moments": "antiferromagnetic", "kind_of_order_is_decided_in_this_method": false}, "notes_on_the_results": {"notes": ["Every transition is moved up by 1.44 eV, which makes the least direct gap 1.77 eV, as in HSE06. The band gap in HSE06 is 1.57 eV, and without phonons nothing is absorbed between the two.", "The transition across r²SCAN's least direct gap is forbidden or nearly so: its Kane energy 2|p|²/m is under 0.01 eV. The first transition at that point whose mean Kane energy is 1 eV or more lies 2.77 eV higher.", "Some polarisation reaches 1 per μm at 1.84 eV, and at 2.08 eV all of them do, a spread of 0.25 eV.", "Up to 9 eV, the mean ε₂, smoothed, has 6 peaks, of which the lowest in energy and the most prominent are 2.8 at 2.2 eV, 4.4 at 3.5 eV, 6.2 at 4.7 eV and 5.3 at 7.4 eV.", "Light of 589 nm lies above the direct gap, so the index there is the real part of a complex one, which we haven't tested and which can change fast with the wavelength. The mean index doesn't rise from 656 nm to 486, where it is 3.01 and 2.73, so it has no Abbe number.", "Sunlight (AM1.5G) offers 26.6 mA/cm² above the band gap of 1.57 eV, of which a film 500 nm thick on a mirror, with no reflection at its front, absorbs 18.4 by direct transitions. With only the radiative loss of a perfect absorber with that gap, a film's efficiency would be 21.3%. That is as uncertain as the absorption near the edge.", "The shift exceeds the gap that it corrects, so the strength of the absorption near the edge is uncertain. Where that absorption is strong, the index is uncertain too, even at long wavelengths. In a magnet one shift for all transitions is crude, and those within an ion's own shell, which colour many such crystals, are missing. Its magnetic order, with its orbitals, has less symmetry than the given structure, and so adds to any difference between polarisations. Domains, or warmth, would average that part out. The 4f electrons of Dy are held in the core, so every transition from or to them is missing, and the real crystal can absorb light below these onsets.", "The order of its spins splits polarisations that the given structure makes alike, so the spread of the onsets is unsure, and the birefringence may owe something to that order.", "HSE06 can hold up moments and open a false gap in a compound of a 4d or 5d metal that is really a metal, as many ruthenates and molybdates are.", "The remaining notes are on the crystal's structure and ground state.", "The magnetic order is undecided, since the states that were compared may fill their orbitals differently.", "In its magnetic order, a distortion shifts atoms by up to 0.02 Å, which is averaged out in the structure that is given.", "Without a U, the gap in r²SCAN of a compound with moments on an open d shell can be several times too narrow.", "The ground state leaves out spin–orbit coupling, which is strong on Ru, and can change or remove the moments, and with them the order and any gap."]}, "run_times": {"this_property": ["Our DFT code, HSE06 single point with band energies (44 atoms, 18 k-points, bands at 4 k-points, spin-polarised): 8.8 min on 32 vCPUs (AMD EPYC).", "Our DFT code, r²SCAN single point with independent-particle optics, 2 runs (44 atoms, 72 k-points, spin-polarised): 2.4 min (1 k-point for the optics, 130 empty bands) and 53 min (198 empty bands) on 16 vCPUs (AMD EPYC).", "Together these used 19 vCPU-hours."]}}